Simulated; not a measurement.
{"formula": "As2Te3", "space_group": "C2/m", "property": "a dopant's or impurity's charge states, levels and formation energy", "of": {"defect": "interstitial Pt"}, "series": ["Guests between the atoms in As2Te3 (C2/m)", "Pt between the atoms in different crystals"], "results": {"r²SCAN+rVV10": {"method": {"name": "r²SCAN+rVV10 supercell at one k-point, searched from several starting structures in PBEsol, with more supplied afterwards, corrected for its size, and set against HSE06's band edges, with the energies of the states that are stable or nearly so from a larger supercell of 100 atoms at four k-points", "program": "VASP 6.6.1 for the supercells and the alignment of the band edges, and our DFT code for the host's permittivities, gap in HSE06 and competing phases, with our own scripts for the search, the relaxations and the size correction", "known_error": "As it's run here, against 10 measured levels of interstitials (all in Si or Ge), this method was 0.08 eV off on average, or 7% of the gap (18% at worst), where guessing mid-gap is 27% off. Any that it didn't find in the gap (2) count as at its edge. That passed our mark. As it's run here, against 33 measured levels of 4d and 5d metals on a site (21 in Si or Ge), this method was 0.18 eV off on average, or 14% of the gap (35% at worst), and mostly too high, where guessing mid-gap is 26% off. Any that it didn't find in the gap (5) count as at its edge. That passed our mark. For impurities of all sorts it missed our pass mark in Ge, since it lacked over a fifth of the levels and it often mistook the change from one guest to another: 29 levels were 24% of the gap off on average, and mostly too high. The tests of the method as it's run here weren't blind: the calculation, and our rules for which values count, were refined after results on those cases had been seen, though nothing was fitted to them. Formation energies were checked only for 8 interstitial 3d metals in Si, and were 0.43 eV (16%) from measured ones on average, and mostly too low.", "formation_energies": "They are VASP's, all raised by 0.04 eV, which is our DFT code's difference from it on single points at a charge of 0, each with its own elements. That is because VASP's PAW files here are lighter."}, "values": {"host_band_gap_in_HSE06_eV": 0.76, "stable_charges": null, "transition_levels": [{"charges": "+4/+3", "above_valence_band_eV": null, "below_conduction_band_eV": null}, {"charges": "+3/0", "above_valence_band_eV": null, "below_conduction_band_eV": null}], "formation_energy_with_fermi_level_at_valence_band_top_eV": {"+4": 1.18, "+3": null, "+2": 1.66, "+1": 1.99, "0": 2.06}, "formation_energy_with_fermi_level_in_mid_gap_eV": null, "growth_for_these_energies": {"favours_the_defect": "most", "chemical_potentials_from_elements_at_0_K_eV": {"Pt": -1.77}, "in_equilibrium_with": ["elemental Te", "solid PtAs₂ from the Materials Project"]}, "unpaired_electrons": {"+4": 0, "+3": 1, "0": 0}}, "bader_charges": {"method": "Bader's partition of r²SCAN+rVV10's density in our DFT code, on VASP's structures and spins, in units of e. They are usually much smaller than formal charges.", "by_the_cell's_charge": {"+4": {"guest": -0.32, "nearest_neighbours": [{"element": "Te", "count": 6, "mean_charge": 0.08, "in_the_perfect_crystal": -0.12}]}, "0": {"guest": -0.47, "nearest_neighbours": [{"element": "As", "count": 2, "mean_charge": 0.17, "in_the_perfect_crystal": 0.08}, {"element": "Te", "count": 3, "mean_charge": -0.01, "in_the_perfect_crystal": -0.07}]}}}, "second_code": {"method": "Our DFT code repeated the stable states in r²SCAN+rVV10 as single points on VASP's structures and spins, with its own PAW files and its own energies of the elements. It then searched each for a lower electronic state, with the spin free and the atoms held. The structures, the band edges, any change in a larger supercell and any hydrogen-like estimate are taken from the first calculation, so those aren't checked.", "search_by_charge": {"+4": "It found no state more than 0.05 eV lower.", "0": "It found no state more than 0.05 eV lower."}}}, "HSE06": {"method": {"name": "HSE06 supercell at one k-point, with the atoms relaxed from where r²SCAN+rVV10 left them after a search in PBEsol, and also from where the other hybrid did, and from the structures that were supplied afterwards, and corrected for its size, with r²SCAN+rVV10's changes of energy in a larger supercell of 100 atoms at four k-points", "program": "Our DFT code, after the semilocal runs in VASP 6.6.1, with our own scripts for the search, the relaxations and the size correction", "known_error": "As it's run here, against 9 measured levels of interstitials (all in Si or Ge), this method was 0.13 eV off on average, or 12% of the gap (28% at worst), where guessing mid-gap is 26% off. Any that it didn't find in the gap (2) count as at its edge. That missed our pass mark, since it lacked over a fifth of the levels. It gave no value for 1 more. As it's run here, against 33 measured levels of 4d and 5d metals on a site (21 in Si or Ge), this method was 0.12 eV off on average, or 10% of the gap (32% at worst), and mostly too high, where guessing mid-gap is 26% off. Any that it didn't find in the gap (6) count as at its edge. That passed our mark. For impurities of all sorts it missed our pass mark in Ge, since it lacked over a fifth of the levels and it often mistook the change from one guest to another: 30 levels were 24% of the gap off on average, and mostly too high. The tests of the method as it's run here weren't blind: the calculation, and our rules for which values count, were refined after results on those cases had been seen, though nothing was fitted to them."}, "values": {"host_band_gap_eV": 0.73, "stable_charges": null, "transition_levels": [{"charges": "+4/0", "above_valence_band_eV": null, "below_conduction_band_eV": null}]}}, "DD-RSH-CAM": {"method": {"name": "DD-RSH-CAM supercell at one k-point, with the atoms relaxed from where r²SCAN+rVV10 left them after a search in PBEsol, and also from where the other hybrid did, and from the structures that were supplied afterwards, and corrected for its size, with r²SCAN+rVV10's changes of energy in a larger supercell of 100 atoms at four k-points", "program": "Our DFT code, after the semilocal runs in VASP 6.6.1, with our own scripts for the search, the relaxations and the size correction", "known_error": "As it's run here, against 9 measured levels of interstitials (all in Si or Ge), this method was 0.23 eV off on average, or 20% of the gap (54% at worst), and mostly too high, where guessing mid-gap is 26% off. Any that it didn't find in the gap (2) count as at its edge. That missed our pass mark, since it lacked over a fifth of the levels. It gave no value for 1 more. As it's run here, against 31 measured levels of 4d and 5d metals on a site (21 in Si or Ge), this method was 0.17 eV off on average, or 13% of the gap (32% at worst), and mostly too high, where guessing mid-gap is 25% off. Any that it didn't find in the gap (6) count as at its edge. That passed our mark. It gave no value for 2 more. For impurities of all sorts it missed our pass mark in Ge, since it lacked over a fifth of the levels and it often mistook the change from one guest to another: 30 levels were 23% of the gap off on average, and mostly too high. The tests of the method as it's run here weren't blind: the calculation, and our rules for which values count, were refined after results on those cases had been seen, though nothing was fitted to them."}, "values": {"host_band_gap_eV": 0.61, "stable_charges": null, "transition_levels": [{"charges": "+4/+2", "above_valence_band_eV": null, "below_conduction_band_eV": null}, {"charges": "+2/+1", "above_valence_band_eV": 0.1, "below_conduction_band_eV": 0.5}, {"charges": "+1/0", "above_valence_band_eV": 0.14, "below_conduction_band_eV": 0.47}]}}}, "explaining_quantities": {"about": "These are for the first supercell, and the charges that came out stable, except those whose energy is only an estimate. Each functional relaxes from the last one's structure, and stops once it's predicted to gain under 8 meV more (16 in r²SCAN, after its first step), so distances may be a few hundredths of an Å off its own minimum, or still the last one's. One k-point can split bonds that should be equal, by as much as 6% for a soft centre in a narrow gap, and so a splitting of that size doesn't show a real distortion. A guest's move off its site may be false too. Orbitals are Kohn–Sham ones at the supercell's one k-point, which misses the band edges, and count from that functional's own valence-band top with no correction for the cell's charge, so they aren't transition levels. The nearest atoms needn't all be bonded.", "host_band_edges_on_r²SCAN+rVV10's_structure_with_the_mean_potentials_aligned": {"r²SCAN+rVV10": {"valence_band_top_eV": 0.0, "conduction_band_bottom_eV": 0.52}, "HSE06": {"valence_band_top_eV": -0.15, "conduction_band_bottom_eV": 0.61}}, "host_static_permittivity_in_r²SCAN_principal_values": [21.2, 119.8, 139.8], "r²SCAN+rVV10": {"moments_and_shares": "within VASP's atomic spheres", "by_charge": {"+4": {"is_settled": false, "nearest_atoms_Å": {"Te": [2.7, 2.72, 2.73, 2.78, 2.79]}, "largest_move_of_a_host_atom_Å": 3.11, "the_cell's_moment_μB": 0, "highest_filled_orbital": {"eV": -0.16, "percent_on_the_guest": 3}, "lowest_empty_orbital": {"eV": 0.49, "percent_on_the_guest": 1}}, "0": {"is_settled": false, "nearest_atoms_Å": {"Te": [2.6, 2.62, 2.81]}, "largest_move_of_a_host_atom_Å": 0.65, "the_cell's_moment_μB": 0, "highest_filled_orbital": {"eV": 0.05, "percent_on_the_guest": 11}, "lowest_empty_orbital": {"eV": 0.74, "percent_on_the_guest": 3}}}}, "HSE06": {"moments_and_shares": "Hirshfeld's and Voronoi's, in our DFT code", "by_charge": {"+4": {"is_settled": false, "nearest_atoms_Å": {"Te": [2.7, 2.72, 2.72, 2.76, 2.76], "As": [3.29]}, "largest_move_of_a_host_atom_Å": 2.98, "the_cell's_moment_μB": 0, "highest_filled_orbital": {"eV": -0.19, "percent_on_the_guest": 1}, "lowest_empty_orbital": {"eV": 0.87, "percent_on_the_guest": 1}}, "0": {"is_settled": false, "nearest_atoms_Å": {"Te": [2.6, 2.62, 2.88]}, "largest_move_of_a_host_atom_Å": 0.69, "the_cell's_moment_μB": 0, "highest_filled_orbital": {"eV": 0.03, "percent_on_the_guest": 6}, "lowest_empty_orbital": {"eV": 1.06, "percent_on_the_guest": 2}}}}, "DD-RSH-CAM": {"moments_and_shares": "Hirshfeld's and Voronoi's, in our DFT code", "by_charge": {"+4": {"is_settled": false, "nearest_atoms_Å": {"Te": [2.7, 2.72, 2.73, 2.76, 2.77]}, "largest_move_of_a_host_atom_Å": 3.09, "the_cell's_moment_μB": 0, "highest_filled_orbital": {"eV": -0.2, "percent_on_the_guest": 1}, "lowest_empty_orbital": {"eV": 0.6, "percent_on_the_guest": 0}}, "+2": {"is_settled": false, "nearest_atoms_Å": {"Te": [2.7, 2.72, 2.9, 3.04]}, "largest_move_of_a_host_atom_Å": 0.48, "the_cell's_moment_μB": 0, "highest_filled_orbital": {"eV": -0.09, "percent_on_the_guest": 5}, "lowest_empty_orbital": {"eV": 0.57, "percent_on_the_guest": 10}}, "+1": {"is_settled": false, "nearest_atoms_Å": {"Te": [2.61, 2.62, 2.98]}, "largest_move_of_a_host_atom_Å": 0.71, "the_cell's_moment_μB": 1, "moment_on_the_guest_μB": 0.07, "highest_filled_orbital": {"eV": 0.1, "percent_on_the_guest": 5}, "lowest_empty_orbital": {"eV": 0.31, "percent_on_the_guest": 5}}, "0": {"is_settled": false, "nearest_atoms_Å": {"Te": [2.59, 2.63, 3.06]}, "largest_move_of_a_host_atom_Å": 0.67, "the_cell's_moment_μB": 0, "highest_filled_orbital": {"eV": 0.0, "percent_on_the_guest": 4}, "lowest_empty_orbital": {"eV": 0.94, "percent_on_the_guest": 2}}}}}, "structure": {"host": {"relaxed_in": "r²SCAN+rVV10", "relaxed_by": "our DFT code", "cell": {"a": 14.613, "b": 4.022, "c": 9.989, "beta": 94.73}, "sites": [["As", "4i", 0.1175, 0, 0.4386], ["As", "4i", 0.2951, 0, 0.8586], ["Te", "4i", 0.1283, 0, 0.9679], ["Te", "4i", 0.2785, 0, 0.3361], ["Te", "4i", 0.4653, 0, 0.7121]], "starting_structure": "a measured one from the Crystallography Open Database"}, "defect_in_r²SCAN+rVV10": {"supercell_vectors_Å": [[-0.856, 0.0, 9.952], [7.307, -10.054, 0.024], [7.307, 10.054, 0.024]], "the_16_nearest_atoms_from_the_guest_by_charge_Å": {"+4, not settled": [["Te", 2.44, -0.01, -1.13], ["Te", -2.35, 0.01, 1.33], ["Te", -0.77, -1.96, -1.72], ["Te", -0.79, 1.97, -1.72], ["Te", 1.01, -1.85, 1.81], ["Te", 1.04, 1.85, 1.8], ["As", 2.99, 0.0, 1.6], ["As", 1.65, -2.26, -2.8], ["As", -1.53, 1.89, 3.16], ["As", -1.56, -1.94, 3.14], ["As", 1.57, 2.32, -2.92], ["As", 0.16, -4.21, 0.17], ["As", 0.16, 4.22, 0.12], ["As", -2.09, 0.0, -3.87], ["Te", -2.41, 4.08, 1.23], ["Te", -2.4, -4.08, 1.27]], "0, not settled": [["As", -0.52, -2.37, 0.47], ["As", -0.53, 2.36, 0.47], ["Te", 0.94, 0.0, 2.43], ["Te", -2.01, -0.01, -1.69], ["Te", 2.06, 0.0, -1.92], ["As", 3.14, 2.04, -0.53], ["As", 3.14, -2.04, -0.53], ["Te", -2.77, -2.0, 1.74], ["Te", -2.78, 2.0, 1.74], ["As", -1.58, 0.0, 3.57], ["As", -4.5, -0.01, -0.69], ["Te", -1.77, 3.97, -1.5], ["Te", -1.76, -3.98, -1.5], ["Te", 0.82, 3.93, 2.32], ["Te", 0.82, -3.93, 2.32], ["Te", -0.11, 2.0, -4.51]]}}}, "notes": {"on all the methods": ["Charges from +4 to 0 were calculated, in a supercell of 50 atoms whose images lie 10.0 Å apart. There, at one mean-value k-point, away from Γ, VASP relaxed 182 defect structures with PBEsol, and then, with r²SCAN+rVV10, the best at each charge that the defect held. A relaxation stops, often at its first step in the second functional, once it is predicted to gain under 4 meV more in the first or 8 meV in the second (16 after its first step), and that gain is counted. One that runs out of steps may have up to 50 meV left. The size correction (after Kumagai and Oba) uses a static permittivity of 21 to 140 by axis. Of the structures in PBEsol, 120 began from random places, at charges of +4, +3, +2, +1 and 0, and 34 of these came to no usable end. An earlier best structure at each such charge was also relaxed further in PBEsol, towards a tolerance of 0.2 meV. Where PBEsol left other forms near the best there, the lowest few were relaxed in r²SCAN+rVV10 too. Last, nine in PBEsol began from the best structure of a nearby charge. That stage found no clearly lower state that is counted. Since the first supercell's size can decide between close structures, twelve more of them, at charges of +4, +3, +2, +1 and 0, were relaxed in r²SCAN+rVV10 in a larger one too. No clearly lower state came of that. After all that, one more structure was supplied, since other runs of ours suggested a lower state or a further stable charge. At +4 there was one that we had reached by relaxations, at this charge or others, from a starting structure with the guest in a host atom's place and that atom beside it. That one was relaxed in r²SCAN+rVV10 in the first supercell and, if it was sound there, in the larger one, which decides. That lowered r²SCAN+rVV10's own state by 0.26 eV at +4. Each form that we had reached so was also tried in PBEsol at any nearby charge where it seemed promising, and only the best were supplied.", "But for what was supplied, only its likeliest places and some random ones were calculated, so a lower one may have been missed.", "A guest that takes a host atom's site, and leaves that atom between the others, can count as this defect too, but the search often misses such forms. The values aren't compared with those of the two as separate defects, which may cost less.", "At a charge of +4 it has in effect taken one As's site in the first supercell, so the atom without a site is the host's.", "Only the nearest neighbours are listed, so longer bonds may be left out.", "Every value leaves out spin–orbit coupling, which in r²SCAN+rVV10 narrows the host's gap by 0.14 eV (26%). It is strong in the 5d shell of Pt, so any level or spin that involves that shell is less sure.", "The host was relaxed with its symmetry kept. On a coarser k-mesh that both codes took, VASP's gap with the supercell's PAW files differs from our DFT code's in HSE06 by −0.042 eV (−5.5%), and in DD-RSH-CAM by −0.019 eV (−3.1%). The conduction-band bottom is set by our DFT code's gap, so depths below it from VASP's cells would change by as much against VASP's own.", "DD-RSH-CAM's share of exact exchange comes from the electronic permittivity in r²SCAN, and wasn't made self-consistent. Fitted to the screening in the random-phase approximation on r²SCAN's bands, its inverse range is 1.20 Å⁻¹.", "The search can still miss a lower structure. In 91 settled defects of a random sample, twelve further random starting structures at each charge that they held lowered the least energy at some Fermi level by over 0.1 eV in 11, in r²SCAN's first supercell. The median of those falls was 0.4 eV (17% of the gap), and the largest 1.9 eV. Counting unstable charges too, 27 of 424 states fell by over 0.1 eV. This record's search had one more round than was tested there, and how often that still misses a structure wasn't measured.", "To scale any error here, 0.1 eV is 13% of this crystal's gap in HSE06. The tests and other runs of ours that the methods' notes cite mostly used earlier builds of the programs."], "on r²SCAN+rVV10": ["Aligned by the mean electrostatic potential, HSE06's valence-band top lies 0.15 eV below r²SCAN+rVV10's, and its conduction-band bottom 0.09 eV above r²SCAN+rVV10's, whose gap is 0.52 eV with the supercell's settings. Unless it is said below, a deep level stays put while those edges move, so its depth changes by that edge's shift.", "With r²SCAN+rVV10, VASP also relaxed the states that are stable or nearly so in a larger supercell, of 100 atoms whose images lie 14.6 Å apart, and corrected them likewise. That changed their energies by +0.63 eV at +4, +0.23 eV at +3, +0.21 eV at +2, +0.18 eV at +1 and +0.16 eV at 0. In that cell they and the perfect crystal were last relaxed with four k-points in place of one, which by itself changed their energies by up to 0.07 eV, except that a state with a trapped or a widely spread carrier kept one, and takes that change from a state without it. The results include those changes, while the structures and the relaxation that follows a capture are the first cell's. Any other charge takes the change of the nearest one that was repeated. Counting from the valence-band top, the first cell alone gave (+4/0) at 0.34 eV. Not all of that is settled. A still larger cell might move (+4/0) and the formation energy by up to as much again, either way.", "From its element at 0 K, whatever else that would form, it costs 1.77 eV less.", "The following capture's numbers are only for information, and aren't settled, since the energy of one of its two charges isn't. At a charge of +4 the defect can capture an electron from the conduction-band bottom, which frees 0.47 eV. Its luminescence isn't settled, since with the atoms held the charge of +3 came out below its relaxed state, so these numbers are only for information. The relaxation is −0.15 eV within the cell, and −0.15 eV with the correction for its size, which would put the emission's peak at 0.62 eV. This capture is at the level (+4/+3), 0.29 eV above the valence-band top and 0.47 eV below the conduction-band bottom. That isn't among the levels above, since the state at a charge of +3 misses being stable by 0.07 eV where it comes nearest. In that state, with one unpaired electron and 48% of the atoms' spin on one Pt and two Te, it has 1 As at 2.46 Å and 5 Te at 2.73 to 2.86 Å. The guest has a host atom's site at a charge of +4 but not at +3, so the zero-phonon line and any relaxation energy include that rearrangement, which a capture may not bring about.", "At a charge of +4, +2 and 0 at least one starting structure didn't settle, or moved atoms too far out for this cell, and is left out. Where Pt has a partly filled d or f shell, its levels are less sure, since r²SCAN misplaces such a shell. No run was made at a negative charge, since the search stops where PBEsol shows no level of the defect's own for more electrons, so such a state isn't ruled out.", "At a charge of +3 the search missed a lower structure, that of the next charge, so its energy and levels aren't settled. That charge may be the lowest in mid-gap, so the energy there isn't settled.", "These numbers aren't settled, and are only for information. The charges that came out stable are +4 and 0. With the Fermi level at the valence-band top, the formation energy came out at 1.47 eV at a charge of +3. Counted from the valence-band top, the runs put the level (+4/0) at 0.22 eV. In mid-gap the formation energy came out at 2.06 eV.", "The chemical potentials rest on energies at 0 K in r²SCAN+rVV10, by our DFT code, of the elements, the host and any competing phases, each relaxed within its symmetry and searched for lower magnetic states in small cells. Those phases were picked from lists of known and predicted crystals by earlier calculations and learned potentials' estimates, so one may have been missed. Unmeasured cells that seem to be only the host with a little of the guest weren't counted."], "on HSE06": ["Our DFT code then relaxed the perfect cell and eight of the defect's structures in HSE06, on the same lattice but without dispersion forces. The perfect cell's atoms moved by up to 0.03 Å, which gained 0.08 eV, and the defect's structures were given the same moves beforehand. The valence-band top and the gap of 0.73 eV are HSE06's by our DFT code for the crystal's own cell, whose atoms were relaxed likewise, but on a k-mesh and with its symmetry kept. That narrowed the gap by 0.03 eV.", "The study in r²SCAN has these doubts. At a charge of +3 the search missed a lower structure, that of the next charge, so its energy and levels aren't settled. That charge may be the lowest in mid-gap, so the energy there isn't settled. The hybrid started only from what was supplied, and from that study's structures and what those became in the other hybrid, so a level beside a charge of +3 isn't settled here either.", "At each structure's end our DFT code searched for a lower electronic state, with the net spin free. The atoms were held in that search, so it can miss a state that is lower only once they have moved. For the states that count it found none more than 0.03 eV lower.", "At a charge of +3 the defect was also relaxed from the structure and spin that it has in DD-RSH-CAM, which gave no clearly lower state that it holds tightly. Last, this hybrid relaxed the defect straight from each supplied structure. At +4 that gave the state that counts, whose gain on relaxing is from there.", "With r²SCAN+rVV10, VASP also relaxed the states that are stable or nearly so in a larger supercell, of 100 atoms whose images lie 14.6 Å apart, and corrected them likewise. That changed their energies by +0.63 eV at +4, +0.23 eV at +3, +0.21 eV at +2, +0.18 eV at +1 and +0.16 eV at 0. In that cell they and the perfect crystal were last relaxed with four k-points in place of one, which by itself changed their energies by up to 0.07 eV, except that a state with a trapped or a widely spread carrier kept one, and takes that change from a state without it. HSE06 wasn't run in that cell, and its energies at those charges are given the same changes. A still larger cell might move a level by up to as much again, either way. Any other charge takes the change of the nearest one that was repeated.", "As the Fermi level rises through the gap, the defect's charge seems to go from +4 to 0. (+4/0) isn't settled, and came out 0.23 eV above the valence-band top and 0.50 eV below the conduction-band bottom. It takes more than one electron at once, but there the charge +3 lies 0.03 eV higher, +2 lies 0.05 eV higher and +1 lies 0.02 eV higher, so near that a negative U isn't shown. No negative state was found to be stable in the gap.", "Counting from the valence-band top, the study from r²SCAN+rVV10's energies, in HSE06's gap of 0.76 eV on r²SCAN's structure, has (+4/0) at 0.22 eV. Not all of that study's levels are settled.", "The defect's own relaxation in HSE06 gained 0.10 eV at +4, 0.24 eV at +3, 0.08 eV at +2, 0.13 eV at +1 and 0.06 eV at 0.", "The following capture's numbers are only for information, and aren't settled, since one of its two states isn't counted as stable. At a charge of +4 the defect can capture an electron from the conduction-band bottom, which frees 0.47 eV. The atoms then rearrange, by 50.1 amu^½ Å in mass-weighted distance, and give 0.03 eV to phonons, so the emission peaks at 0.44 eV. An atom moves by 1.5 Å or more, even to the nearest copy of the final structure. They relax too little within the cell for the phonons' energy to be told from noise, but by a classical estimate the band is 0.09 eV wide at half its height at 300 K. As it came, that energy is 25 meV, for a Huang–Rhys factor of 1.2, which is only for information. The two states' parabolas cross 1.6 eV up, which is the classical barrier to capture without light. Any error in HSE06's gap passes into these energies. This capture is at the level (+4/+3), 0.26 eV above the valence-band top and 0.47 eV below the conduction-band bottom. That isn't among the levels above, since the state at a charge of +3 misses being stable by 0.03 eV where it comes nearest. In that state, with one unpaired electron and 47% of the atoms' spin on one Pt and two Te, it has 1 As at 2.46 Å and 5 Te at 2.65 to 2.93 Å. The guest has a host atom's site at a charge of +4 but not at +3, so the zero-phonon line and any relaxation energy include that rearrangement, which a capture may not bring about.", "At a charge of +4, +2 and 0 at least one starting structure didn't settle, or moved atoms too far out for this cell, and is left out. Where Pt has a partly filled d or f shell, its levels are less sure, since its starting structures and spins come mostly from semilocal functionals, and a hybrid too can misplace such a shell. No run was made at a negative charge, since the search stops where PBEsol shows no level of the defect's own for more electrons, so such a state isn't ruled out. That near the valence-band top, and at so high a charge, (+4/0) may not lie in the gap at all, given the error of the correction for the cell's size."], "on DD-RSH-CAM": ["Our DFT code then relaxed the perfect cell and eight of the defect's structures in DD-RSH-CAM, on the same lattice but without dispersion forces. The perfect cell's atoms moved by up to 0.02 Å, which gained 0.01 eV, and the defect's structures were given the same moves beforehand. The valence-band top and the gap of 0.60 eV are DD-RSH-CAM's by our DFT code for the crystal's own cell, whose atoms were relaxed likewise, but on a k-mesh and with its symmetry kept. That hardly changed the gap. DD-RSH-CAM's share of exact exchange falls from 100% at short range to 3% at long range, which is the inverse of the crystal's electronic permittivity, and is half way between at 0.4 Å.", "The study in r²SCAN has these doubts. At a charge of +3 the search missed a lower structure, that of the next charge, so its energy and levels aren't settled. That charge may be the lowest in mid-gap, so the energy there isn't settled. The hybrid started only from what was supplied, and from that study's structures and what those became in the other hybrid, so a level beside a charge of +3 isn't settled here either.", "At each structure's end our DFT code searched for a lower electronic state, with the net spin free. The atoms were held in that search, so it can miss a state that is lower only once they have moved. For the states that count it found none more than 0.03 eV lower.", "At a charge of +3 the defect was also relaxed from the structure and spin that it has in HSE06, which gave no clearly lower state that it holds tightly. Last, this hybrid relaxed the defect straight from each supplied structure. At +4 that gave the state that counts, whose gain on relaxing is from there.", "With r²SCAN+rVV10, VASP also relaxed the states that are stable or nearly so in a larger supercell, of 100 atoms whose images lie 14.6 Å apart, and corrected them likewise. That changed their energies by +0.63 eV at +4, +0.23 eV at +3, +0.21 eV at +2, +0.18 eV at +1 and +0.16 eV at 0. In that cell they and the perfect crystal were last relaxed with four k-points in place of one, which by itself changed their energies by up to 0.07 eV, except that a state with a trapped or a widely spread carrier kept one, and takes that change from a state without it. DD-RSH-CAM wasn't run in that cell, and its energies at those charges are given the same changes. A still larger cell might move a level by up to as much again, either way. Any other charge takes the change of the nearest one that was repeated.", "As the Fermi level rises through the gap, the defect's charge seems to go from +4 to +2, then +1, then 0. (+4/+2) isn't settled, and came out 0.09 eV above the valence-band top and 0.52 eV below the conduction-band bottom. It takes more than one electron at once, but there the charge +3 lies 0.04 eV higher, so near that a negative U isn't shown. (+2/+1) lies 0.10 eV above the valence-band top and 0.50 eV below the conduction-band bottom. (+1/0) lies 0.14 eV above the valence-band top and 0.47 eV below the conduction-band bottom. No negative state was found to be stable in the gap.", "Counting from the valence-band top, the study from r²SCAN+rVV10's energies, in HSE06's gap of 0.8 eV, has (+4/0) at 0.22 eV. That puts (+4/0) 0.54 eV below HSE06's conduction-band bottom. Not all of that study's levels are settled.", "The defect's own relaxation in DD-RSH-CAM gained 0.03 eV at +4, 0.10 eV at +3, 0.06 eV at +2, 0.11 eV at +1 and 0.07 eV at 0.", "At a charge of +4, +2 and 0 at least one starting structure didn't settle, or moved atoms too far out for this cell, and is left out. Where Pt has a partly filled d or f shell, its levels are less sure, since its starting structures and spins come mostly from semilocal functionals, and a hybrid too can misplace such a shell. No run was made at a negative charge, since the search stops where PBEsol shows no level of the defect's own for more electrons, so such a state isn't ruled out. That near the valence-band top, and at so high a charge, (+4/+2) and (+2/+1) may not lie in the gap at all, given the error of the correction for the cell's size.", "The charge +1 is stable by only 0.02 eV, which is within this method's error, so it may not be stable at all."]}, "run_times": ["HSE06 single point, with a search for lower states, in our DFT code (50 atoms): 313 s on 8 vCPUs (AMD EPYC).", "HSE06 relaxation, with a search for lower states, in our DFT code, 9 runs (50 to 51 atoms): 403 to 2,640 s each on 8 vCPUs (Intel Xeon).", "HSE06 band edges of the host in our DFT code, 2 runs (10 atoms): 56 to 106 s each on 16 vCPUs (Intel Xeon).", "HSE06 relaxation of the host's own cell in our DFT code (10 atoms): 131 s on 8 vCPUs (Intel Xeon).", "DD-RSH-CAM single point, with a search for lower states, in our DFT code (50 atoms): 713 s on 8 vCPUs (Intel Xeon).", "DD-RSH-CAM relaxation, with a search for lower states, in our DFT code, 9 runs (50 to 51 atoms): 767 to 3,413 s each on 8 vCPUs (AMD EPYC, Intel Xeon).", "DD-RSH-CAM band edges of the host in our DFT code, 2 runs (10 atoms): 115 to 121 s each on 16 vCPUs (Intel Xeon).", "DD-RSH-CAM relaxation of the host's own cell in our DFT code (10 atoms): 118 s on 8 vCPUs (Intel Xeon).", "HSE06 relaxation, with a search for lower states, in our DFT code, 2 runs (51 atoms): 20 to 21 s each on one H100.", "HSE06 single point, with a search for lower states, in our DFT code (51 atoms): 15 s on one H100.", "DD-RSH-CAM relaxation, with a search for lower states, in our DFT code (51 atoms): 22 s on one H100.", "HSE06 single point of a reference in our DFT code (1 atoms): 9 s on 8 vCPUs (AMD EPYC).", "r²SCAN+rVV10 single point, with a search for lower states, in our DFT code, 3 runs (50 to 51 atoms): 133 to 195 s each on 8 vCPUs (AMD EPYC 9755, Intel Xeon).", "r²SCAN+rVV10 single point of a reference in our DFT code (1 atoms): 4 s on 8 vCPUs (AMD EPYC)."]}